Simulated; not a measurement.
{"formula": "KY(BH4)4", "space_group": "Cmcm", "property": "Seebeck coefficient against doping and temperature", "of": {"carriers": "electrons"}, "method": {"name": "Boltzmann equation at a constant relaxation time, on HSE06's bands with spin–orbit coupling, as our own script fitted them to its levels and r²SCAN's", "program": "The DFT code and BoltzTraP2 26.3.1", "known_error": "In our only tests with gaps over 1 eV in r²SCAN, on three oxides and TiCoSb, whose gaps reach 2.2 eV, it fell short of all 14 measured coefficients, typically by a third. Our checks add no k-points between the lines that a note describes, so a value can occasionally be off by several times what they show, above all where many bands cross near an edge, as in a supercell."}, "notes": ["Each mass is that of one parabolic band with as many electrons and the same conductivity or Seebeck coefficient.", "The values without an axis are for grains of all orientations side by side.", "While one sign of carrier conducts, the coefficient depends on how the relaxation time changes with energy, and not on its length. The second set of values has scattering in proportion to the density of states, which in doped crystals missed measurements by more, nearly always falling short, and sometimes had the wrong sign.", "The highest power factor is sought among the dopings of 10¹⁷ to 10²¹ per cm³ that give the coefficient the carriers' own sign, and leave the Fermi level within 0.5 eV of the gap.", "Doping only moves the Fermi level in the static crystal's bands, which is crude at 10²¹ per cm³. Phonon drag and polarons are left out, and whether the crystal can be so doped or so heated isn't calculated.", "The remaining notes are on the crystal's structure and ground state.", "The gap in r²SCAN is typically 20 to 30% too narrow, by our tests."], "values": {"net_doping_per_cm3": [1e+18, 1e+19, 1e+20, 1e+21], "seebeck_coefficient_microvolt_per_K": {"300 K": [-574, -378, -194, -59], "600 K": [-671, -473, -278, -104], "900 K": [-718, -520, -323, -135]}, "seebeck_coefficient_with_scattering_by_density_of_states_microvolt_per_K": {"300 K": [-510, -313, -132, -26], "600 K": [-604, -406, -214, -53], "900 K": [-658, -460, -264, -81]}, "seebeck_coefficient_by_axis_microvolt_per_K": {"a": {"300 K": [-574, -378, -196, -63], "600 K": [-674, -476, -281, -104], "900 K": [-718, -520, -322, -131]}, "b": {"300 K": [-558, -361, -175, -36], "600 K": [-644, -446, -251, -82], "900 K": [-694, -496, -299, -116]}, "c": {"300 K": [null, null, -235, null], "600 K": [-710, -512, -315, -128], "900 K": [-750, -552, -354, -160]}}, "conductivity_over_relaxation_time_1e18_per_ohm_m_s": {"300 K": [0.02, 0.2, 2.0, 16], "600 K": [0.017, 0.17, 1.7, 14], "900 K": [0.014, 0.14, 1.3, 11]}, "conductivity_over_relaxation_time_by_axis_1e18_per_ohm_m_s": {"a": {"300 K": [0.026, 0.26, 2.5, 22], "600 K": [0.022, 0.22, 2.2, 18], "900 K": [0.018, 0.18, 1.8, 15]}, "b": {"300 K": [0.026, 0.26, 2.4, 13], "600 K": [0.019, 0.19, 1.8, 12], "900 K": [0.013, 0.13, 1.3, 9.2]}, "c": {"300 K": [null, null, 0.99, null], "600 K": [0.011, 0.11, 1.1, 11], "900 K": [0.01, 0.1, 1.0, 9.5]}}, "fermi_level_above_the_conduction_band_bottom_eV": {"300 K": [-0.11, -0.04, 0.03, 0.16], "600 K": [-0.27, -0.16, -0.03, 0.14], "900 K": [-0.47, -0.29, -0.11, 0.1]}, "conductivity_mass_in_electron_masses": {"300 K": [1.4, 1.4, 1.4, 1.8], "600 K": [1.6, 1.6, 1.7, 2.0], "900 K": [2.0, 2.0, 2.1, 2.5]}, "seebeck_mass_in_electron_masses": {"300 K": [1.9, 1.9, 2.0, 2.0], "600 K": [2.0, 2.0, 2.0, 1.9], "900 K": [1.9, 1.9, 1.9, 1.8]}, "highest_power_factor_over_relaxation_time_1e10_W_per_m_K2_s": {"300 K": 8.4, "600 K": 18, "900 K": 22}, "doping_at_that_power_factor_per_cm3": {"300 K": 3e+20, "600 K": 4e+20, "900 K": 5e+20}, "seebeck_coefficient_at_that_power_factor_microvolt_per_K": {"300 K": -133, "600 K": -164, "900 K": -183}, "gap_of_these_bands_eV": 7.32}, "structure": {"cell": {"a": 8.332, "b": 12.536, "c": 9.647}, "sites": [["K", "4a", 0, 0, 0], ["Y", "4c", 0, 0.3638, 0.25], ["B", "8f", 0, 0.2552, 0.0373], ["B", "8g", 0.2403, 0.4817, 0.25], ["H", "8f", 0, 0.2055, 0.5686], ["H", "8f", 0, 0.3516, 0.013], ["H", "8g", 0.1456, 0.04, 0.25], ["H", "8g", 0.2206, 0.8868, 0.25], ["H", "16h", 0.1192, 0.2367, 0.11], ["H", "16h", 0.1561, 0.4971, 0.1473]], "relaxed_in": "r²SCAN", "starting_structure": "a calculated one from the Materials Project"}, "ground_state": {"method": "r²SCAN", "program": "dft", "energy_above_hull_meV_per_atom": 6, "magnetic_order": "none"}, "notes_on_the_results": {"notes": ["The bands are r²SCAN's, corrected by a fit to HSE06's own levels at 43 k-points. Near the edges the fit misses a point that is left out of it by about 2 meV, on average.", "The bands have a gap of 7.32 eV, against a gap of 6.51 eV in r²SCAN with spin–orbit coupling.", "Within 0.3 eV of their bottom, the conduction bands have minima at the zone-boundary point k = (0, 1, 0) (one valley), at Γ (one valley, 0.05 eV higher) and at a point near k = (0.02, 0.58, 0) (2 valleys, 0.20 eV higher). Here k is in the reciprocal axes of the conventional cell. Valleys with a barrier of under 15 meV between them count as one. Where two bands cross, the interpolation can make the crossing look like a valley.", "The sums count the calculated bands' states within 1.2 eV of the band edges, with BoltzTraP2's limit on the Fermi function's argument (fd._FD_XMAX) set to 60. For the second set, our script finds the mean squared velocity at each energy in bins of 0.005 meV, on up to eight randomly shifted k-meshes.", "BoltzTraP2 interpolated the bands from 223 k-points that symmetry leaves distinct, and misses further points near the edges by about 1 meV. The crystal's lattice planes lie up to 9.6 Å apart, so each k-point near a band edge was put on a line of 12 across the zone, at right angles to those planes. As a check, the sums were repeated with lines of half as many, and with a Fourier series that is smoother from one line to the next, each time with other random shifts. That changes the given tables of Seebeck coefficients and conductivities by 5% or less, with a coefficient's size taken as at least 86 μV/K and at most 500. Any that it changes by over 5%, or doesn't give, is null, as is an axis's coefficient wherever its conductivity is. So is any mass or power factor that rests on one, or itself changes by over 10%, or whose best doping isn't settled."]}, "run_times": {"this_property": ["r²SCAN+SOC single point with band energies, 5 runs (44 atoms, 3×3×3 k-mesh): from 6 s (bands at 3 k-points) to 62 s (bands at 88 k-points) on 16 vCPUs, summing to 2.6 min.", "Gaussian-process model of a hybrid's correction to the bands, 3 runs: 1 to 2 s each on 4 vCPUs (AMD EPYC), summing to 5 s.", "HSE06+SOC single point with band energies, 2 runs (44 atoms, 8 k-points, light settings): 80 s (bands at 17 k-points) and 4.0 min (bands at 21 k-points) on 16 vCPUs.", "r²SCAN+SOC single point with band energies, 2 runs (44 atoms, 3×3×3 k-mesh, bands at 71 k-points): 43 s to 2.1 min each on 16 vCPUs (Intel Xeon).", "BoltzTraP2, band interpolation and Boltzmann transport, 3 runs (44 atoms, 29 bands): from 34 s to 41 s (both of those: 223 irreducible k-points) on 4 vCPUs (AMD EPYC), summing to 1.9 min.", "BoltzTraP2, band interpolation and search for valleys (44 atoms, 29 bands, 87 irreducible k-points): 3 s on 4 vCPUs (AMD EPYC).", "Together these used 3.0 vCPU-hours."]}}